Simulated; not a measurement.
{"formula": "LaMgAl", "space_group": "P-62m", "property": "relaxed structure and formation energy", "method": {"name": "r²SCAN", "program": "dft", "known_error": "On alloys and other crystals with few anions or none in our tests, it missed measured formation enthalpies by 0.05 eV per atom and volumes by 1.5% on average. Its competing phases and elements may have used any of our builds. Put on one zero, their energies agreed within 0.13 meV per atom in nine of ten, but about one magnetic run in fifty ended in another state."}, "notes": ["A learned potential took the relaxation's first steps, and DFT finished it. No distortion of lower symmetry was looked for, except any that an order of spins or orbitals brings, so the crystal may be unstable against one.", "The hull is built from a list of measured and predicted phases of these elements, in the same method. Most of those were relaxed by a learned potential and then loosely by DFT, which in a few left the potential's cell as it was.", "The states at the Fermi level are averaged over about 0.1 eV.", "A label such as Al1 counts that element's sites, in the structure's order.", "The formation energy is relative to double hcp La, hcp Mg and fcc Al."], "caution": "Some of these results are doubtful; see the notes after them.", "values": {"formation_energy_eV_per_atom": -0.343, "energy_above_hull_meV_per_atom": 8, "cohesive_energy_eV_per_atom": 3.42, "band_gap_eV": 0.0, "states_at_fermi_level_per_eV_per_atom": 0.25, "unenhanced_sommerfeld_coefficient_mJ_per_K2_per_mol_of_atoms": 0.58, "density_g_per_cm3": 3.92, "volume_Å3_per_atom": 26.87, "magnetic_order": "none", "dimensions_of_bonding": 3, "is_polar": false, "nearest_neighbours_Å": {"Mg–Al": 2.98, "La–Al": 3.29}, "neighbours": {"La": "5 Al at 3.29 Å, 6 Mg (2 at 3.48 and 4 at 3.71 Å) and 4 La at 3.95 Å", "Mg": "4 Al (2 at 2.98 and 2 at 3.00 Å), 2 Mg at 3.18 Å and 6 La (2 at 3.48 and 4 at 3.71 Å)", "Al1": "6 Mg at 3.00 Å and 3 La at 3.29 Å", "Al2": "3 Mg at 2.98 Å and 6 La at 3.29 Å"}, "lowest_mixture_of_other_formulas": [{"formula": "LaMg3", "space_group": "Fm-3m", "share_of_atoms": 0.444, "formation_energy_eV_per_atom": -0.152, "structure_is_from": "the Materials Project"}, {"formula": "LaAl2", "space_group": "Fd-3m", "share_of_atoms": 0.333, "formation_energy_eV_per_atom": -0.541, "structure_is_from": "the Materials Project"}, {"formula": "LaAl", "space_group": "Cmcm", "share_of_atoms": 0.222, "formation_energy_eV_per_atom": -0.466, "structure_is_from": "the Materials Project"}], "energy_above_that_mixture_meV_per_atom": 8}, "structure": {"cell": {"a": 7.674, "c": 4.742}, "sites": [["La", "3f", 0.429, 0, 0], ["Mg", "3g", 0.7607, 0, 0.5], ["Al", "1a", 0, 0, 0], ["Al", "2d", "1/3", "2/3", 0.5]], "relaxed_in": "r²SCAN", "before_relaxation": {"source": "a calculated one from the Open Quantum Materials Database", "space_group": "P-62m", "cell": {"a": 7.662, "c": 4.718}, "sites": [["La", "3f", 0.4291, 0, 0], ["Mg", "3g", 0.7598, 0, 0.5], ["Al", "1a", 0, 0, 0], ["Al", "2d", "1/3", "2/3", 0.5]]}}, "notes_on_the_results": {"notes": ["Learned potentials relaxed some other structures of this formula and put them higher, and DFT didn't calculate them, so one may still be lower. The nearest is in space group C2/m, and is estimated to lie about 25 meV per atom higher.", "The relaxed crystal is itself among the listed phases, one built by analogy with a form of YMgAl.", "No lower state came from starting with parallel spins.", "It has no gap, as the valence and conduction bands overlap, by at least 0.51 eV."]}, "run_times": {"relaxation_and_ground_state": ["The learned potential PET-MAD, first guess at the structure, which DFT may not use (9 atoms): 9 s on 4 vCPUs (Intel Xeon).", "r²SCAN single point, 5 runs (9 atoms): from 6 s (200 k-points, light settings) to 21 s (200 k-points, spin-polarised, light settings) on 4 vCPUs (AMD EPYC), summing to 72 s.", "r²SCAN relaxation (9 atoms, 200 k-points, 5 steps): 15 s on 4 vCPUs (AMD EPYC).", "r²SCAN single point with band energies, 2 runs (9 atoms, 225 k-points): 8 s (bands at 108 k-points) and 12 s (bands at 298 k-points) on 16 vCPUs (AMD EPYC).", "r²SCAN single point with band energies, 2 runs (9 atoms, 225 k-points): 9 s (bands at 8 k-points) and 10 s (bands at 11 k-points) on 4 vCPUs (AMD EPYC).", "Together these used 13 vCPU-minutes."]}}